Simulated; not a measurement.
{"formula": "K2Au2P2Se6", "space_group": "C2/m", "property": "Seebeck coefficient against doping and temperature", "of": {"carriers": "electrons"}, "method": {"name": "Boltzmann equation at a constant relaxation time, on HSE06's bands with spin–orbit coupling, as our own script fitted them to its levels and r²SCAN's", "program": "The DFT code and BoltzTraP2 26.3.1", "known_error": "In our only tests with gaps over 1 eV in r²SCAN, on three oxides and TiCoSb, whose gaps reach 2.2 eV, it fell short of all 14 measured coefficients, typically by a third."}, "notes": ["BoltzTraP2 interpolated the bands from 371 k-points that symmetry leaves distinct, and misses further points near the edges by about 1 meV.", "Each mass is that of one parabolic band with as many electrons and the same conductivity or Seebeck coefficient.", "The values without an axis are for grains of all orientations side by side. In so low a symmetry the axes are the conductivity's principal ones, which are found anew at each doping and temperature.", "While one sign of carrier conducts, the coefficient depends on how the relaxation time changes with energy, and not on its length. The second set of values has scattering in proportion to the density of states, which in doped crystals missed measurements by more, nearly always falling short, and sometimes had the wrong sign.", "The highest power factor is sought among the dopings of 10¹⁷ to 10²¹ per cm³ that give the coefficient the carriers' own sign, and leave the Fermi level within 0.5 eV of the gap.", "Doping only moves the Fermi level in the static crystal's bands, which is crude at 10²¹ per cm³. Phonon drag and polarons are left out, and whether the crystal can be so doped or so heated isn't calculated.", "The remaining notes are on the crystal's structure and ground state.", "The gap in r²SCAN+rVV10 is typically 20 to 30% too narrow, by our tests."], "caution": "Some of these results are doubtful; see the notes after them.", "structure": {"cell": {"a": 12.111, "b": 7.197, "c": 8.119, "beta": 115.47}, "sites": [["K", "4i", 0.2, 0, 0.7439], ["Au", "4g", 0, 0.2392, 0], ["P", "4i", 0.4767, 0, 0.3498], ["Se", "4i", 0.2822, 0, 0.1941], ["Se", "8j", 0.0759, 0.2463, 0.3283]], "relaxed_in": "r²SCAN+rVV10", "starting_structure": "a calculated one from the Materials Project"}, "values": {"net_doping_per_cm3": [1e+18, 1e+19, 1e+20, 1e+21], "seebeck_coefficient_microvolt_per_K": {"300 K": [-426, -234, -85, -25], "600 K": [-525, -329, -154, -48], "900 K": [-587, -390, -205, -69]}, "seebeck_coefficient_with_scattering_by_density_of_states_microvolt_per_K": {"300 K": [-370, -182, -39, -12], "600 K": [-459, -263, -92, -22], "900 K": [-515, -318, -137, -31]}, "seebeck_coefficient_by_axis_microvolt_per_K": {"best conducting": {"300 K": [-429, -237, -90, -25], "600 K": [-532, -337, -162, -48], "900 K": [-595, -398, -212, -69]}, "second": {"300 K": [-424, -231, -85, -23], "600 K": [-523, -328, -154, -45], "900 K": [-585, -388, -202, -67]}, "third": {"300 K": [-416, -223, -59, -29], "600 K": [-494, -297, -115, -57], "900 K": [-549, -352, -168, -81]}}, "conductivity_over_relaxation_time_1e18_per_ohm_m_s": {"300 K": [0.085, 0.84, 7.6, 50], "600 K": [0.077, 0.76, 7.0, 49], "900 K": [0.069, 0.69, 6.5, 48]}, "conductivity_over_relaxation_time_by_axis_1e18_per_ohm_m_s": {"best conducting": {"300 K": [0.15, 1.5, 14, 110], "600 K": [0.14, 1.4, 13, 100], "900 K": [0.13, 1.3, 13, 100]}, "second": {"300 K": [0.063, 0.62, 5.5, 34], "600 K": [0.056, 0.56, 5.1, 34], "900 K": [0.05, 0.5, 4.7, 33]}, "third": {"300 K": [0.042, 0.41, 3.1, 10], "600 K": [0.033, 0.32, 2.5, 11], "900 K": [0.025, 0.24, 2.0, 11]}}, "undoped_seebeck_coefficient_microvolt_per_K": {"900 K": -536}, "undoped_seebeck_coefficient_with_scattering_by_density_of_states_microvolt_per_K": {"900 K": -898}, "undoped_seebeck_coefficient_by_axis_microvolt_per_K": {"best conducting": {"900 K": -529}, "second": {"900 K": -671}, "third": {"900 K": -338}}, "undoped_conductivity_over_relaxation_time_1e18_per_ohm_m_s": {"900 K": 0.00021}, "undoped_conductivity_over_relaxation_time_by_axis_1e18_per_ohm_m_s": {"best conducting": {"900 K": 0.0004}, "second": {"900 K": 0.00014}, "third": {"900 K": 8.2e-05}}, "undoped_carriers_of_each_sign_per_cm3": {"900 K": 2200000000000000.0}, "fermi_level_above_the_conduction_band_bottom_eV": {"300 K": [-0.06, 0.0, 0.12, 0.42], "600 K": [-0.19, -0.06, 0.09, 0.42], "900 K": [-0.33, -0.15, 0.05, 0.4]}, "conductivity_mass_in_electron_masses": {"300 K": [0.33, 0.33, 0.37, 0.56], "600 K": [0.37, 0.37, 0.4, 0.57], "900 K": [0.41, 0.41, 0.43, 0.59]}, "seebeck_mass_in_electron_masses": {"300 K": [0.59, 0.59, 0.64, 0.83], "600 K": [0.64, 0.64, 0.69, 0.81], "900 K": [0.69, 0.69, 0.72, 0.79]}, "highest_power_factor_over_relaxation_time_1e10_W_per_m_K2_s": {"300 K": 5.8, "600 K": 17, "900 K": 31}, "doping_at_that_power_factor_per_cm3": {"300 K": 4e+19, "600 K": 2e+20, "900 K": 3e+20}, "seebeck_coefficient_at_that_power_factor_microvolt_per_K": {"300 K": -129, "600 K": -121, "900 K": -136}, "gap_of_these_bands_eV": 1.74}, "ground_state": {"method": "r²SCAN+rVV10", "program": "dft", "energy_above_hull_meV_per_atom": 0, "magnetic_order": "none"}, "notes_on_the_results": {"notes": ["The bands are r²SCAN's, corrected by a fit to HSE06's own levels at 37 k-points. Near the edges the fit misses a point that is left out of it by about 3 meV, on average.", "The bands have a gap of 1.74 eV, against a gap of 1.25 eV in r²SCAN with spin–orbit coupling.", "Within 0.3 eV of their bottom, the conduction bands have minima at a point near k = (0.37, 0, −0.52) (2 valleys). Here k is in the reciprocal axes of the conventional cell. Valleys with a barrier of under 15 meV between them count as one.", "The undoped values hang on the gap, and the coefficient above all on the assumption that electrons and holes have the same relaxation time. At 900 K they hold only for a perfect crystal, since a real one's defects can outnumber so few carriers. At 900 K the coefficient can be tens of μV/K off, since the sums count no state over 18 kT from the Fermi level. At 300 and 600 K the gap is too wide for the sums to give them."]}, "run_times": {"this_property": ["r²SCAN single point, 2 runs (12 atoms): 13 s (30 k-points) and 25 s (135 k-points) on 4 vCPUs (AMD EPYC).", "r²SCAN single point with band energies (12 atoms, 30 k-points, bands at 70 k-points): 10 s on 16 vCPUs (AMD EPYC).", "r²SCAN single point with band energies, 2 runs (12 atoms, 30 k-points): 14 s (bands at 34 k-points) and 17 s (bands at 30 k-points) on 4 vCPUs (AMD EPYC).", "r²SCAN+SOC single point with band energies, 8 runs (12 atoms, 30 k-points): from 18 s (bands at 7 k-points) to 60 s (bands at 68 k-points) on 16 vCPUs, summing to 5.3 min.", "Gaussian-process model of a hybrid's correction to the bands, 3 runs: 1 to 2 s each on 4 vCPUs (AMD EPYC), summing to 4 s.", "HSE06+SOC single point with band energies, 3 runs (12 atoms, 16 k-points, light settings): from 1.7 min (bands at 9 k-points) to 1.9 min (bands at 12 k-points) on 32 vCPUs (Intel Xeon), summing to 5.4 min.", "BoltzTraP2, band interpolation and Boltzmann transport (12 atoms, 8 bands, 371 irreducible k-points): 4 s on 4 vCPUs (AMD EPYC).", "BoltzTraP2, band interpolation and search for valleys (12 atoms, 8 bands, 371 irreducible k-points): 3 s on 4 vCPUs (AMD EPYC).", "Together these used 4.4 vCPU-hours."]}}